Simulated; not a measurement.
{"formula": "ZrSnF6", "space_group": "P2/c", "property": "point defect", "of": {"defect": "Sn on Zr's site"}, "method": {"name": "HSE06 supercell at one k-point, with the atoms held where r²SCAN+rVV10 left them after a search in PBEsol, and corrected for its size", "program": "VASP 6.6.1, with our DFT code for the band gap and the permittivities, and pydefect 0.10.1 for the correction"}, "notes": ["Charges from +2 to −2 were calculated, in a supercell of 96 atoms whose images lie 10.3 Å apart. There, at one mean-value k-point, away from Γ, VASP relaxed 18 defect structures with PBEsol, and then, with r²SCAN+rVV10, the best at each charge that the defect held. A relaxation stops, often at its first step in the second functional, once it is predicted to gain under 4 meV more in the first or 8 meV in the second, and that gain is counted. One that runs out of steps may have up to 50 meV left. The size correction (after Kumagai and Oba) uses a static permittivity of 10 to 26 by axis.", "An electron that might trap itself beside it wasn't sought.", "The remaining notes are on the crystal's structure and ground state.", "The gap of a halide in r²SCAN+rVV10 is typically 25 to 35% too narrow, by our tests."], "caution": "Some of these results are doubtful; see the notes after them.", "structure": {"cell": {"a": 6.614, "b": 5.128, "c": 7.319, "beta": 120.01}, "sites": [["Zr", "2e", 0, 0.02, 0.25], ["Sn", "2f", 0.5, 0.5294, 0.25], ["F", "4g", 0.1074, 0.1955, 0.0262], ["F", "4g", 0.2351, 0.3075, 0.4157], ["F", "4g", 0.3083, 0.1689, 0.8099]], "relaxed_in": "r²SCAN+rVV10", "starting_structure": "a measured one from the Crystallography Open Database"}, "values": {"stable_charges": null, "transition_levels": null}, "ground_state": {"method": "r²SCAN+rVV10", "program": "our DFT code", "energy_above_hull_meV_per_atom": 0, "magnetic_order": "none"}, "notes_on_the_results": {"notes": ["VASP then ran HSE06 on five of the defect's structures and on the perfect cell, with the atoms held. Those are the states that were stable in r²SCAN or might become so, and the hybrid hasn't tested any other charge. The valence-band top is the perfect cell's highest level, moved by r²SCAN's step from its k-point to the true top, and the gap of 5.0 eV is HSE06's by our DFT code. These values leave out spin–orbit coupling, which narrows the ground state's gap by 0.04 eV.", "Its levels in HSE06 aren't settled, since the study in r²SCAN, with self-interaction taken out, traps a hole on it, and the hybrid binds it less than that study does, and by under 0.6 eV if at all, on a structure from that study.", "Counting from the valence-band top, the study from r²SCAN+rVV10's energies, in the same gap, has (+2/+1) unsettled at 0.31 eV; (+1/0) at 1.17 eV; (0/−2) at 2.82 eV. That study's energy at a charge of +1 isn't plain r²SCAN's, whose self-interaction tends to spread a carrier. The trapped hole's energy is taken from its orbital, as calculated in the same structure without that carrier. Not all of that study's levels are settled.", "These further numbers aren't settled. By HSE06's own states, at +2, +1, 0, −1 and −2, the metastable (+1/0) lies 0.40 eV above the valence-band top, (+2/0) lies 0.85 eV above the valence-band top and (0/−2) lies 2.22 eV below the conduction-band bottom.", "The remaining notes are on the crystal's structure and ground state.", "Only estimates put some other structures of this formula higher, so one may still be lower. They rest partly on a stored DFT result in our DFT code's r²SCAN, shifted by a fit to the scale of our DFT code's r²SCAN+rVV10, and partly on a structure that a learned potential relaxed, and DFT didn't."], "on_the_method": {"known_error": "This sort of defect wasn't checked systematically, but donors' levels deeper than 0.1 eV were 0.3 eV from measured ones on average, and anion vacancies' 0.5 eV."}}, "run_times": {"this_property": ["Our DFT code, r²SCAN single point (16 atoms, 48 k-points): 8 s on 4 vCPUs (AMD EPYC).", "Our DFT code, r²SCAN single point (16 atoms, 180 k-points): 6 s on 16 vCPUs (AMD EPYC).", "Our DFT code, r²SCAN single point with band energies (16 atoms, 48 k-points, bands at 103 k-points): 12 s on 16 vCPUs (Intel Xeon).", "Our DFT code, r²SCAN single point with band energies, 2 runs (16 atoms, 48 k-points): 11 s (bands at 18 k-points) and 12 s (bands at 33 k-points) on 4 vCPUs (AMD EPYC).", "Our DFT code, HSE06 single point with band energies (16 atoms, 30 k-points, bands at 2 k-points): 53 s on 16 vCPUs (AMD EPYC).", "Our DFT code, r²SCAN single point with band energies (16 atoms, 96 k-points, bands at 4 k-points): 9 s on 4 vCPUs (AMD EPYC).", "Our DFT code, r²SCAN DFPT Γ-point phonons, permittivity and Born charges with their ground state (16 atoms, 48 k-points, further k-points of its own for the field's response): 30 s on 16 vCPUs (AMD EPYC).", "pydefect, finite-size charge corrections, 28 runs: 2 to 3 s each on 4 vCPUs (Intel Xeon), summing to 58 s.", "Its runs, timed or not, include those on the perfect crystal, and the semilocal search for the defect's structures."]}}